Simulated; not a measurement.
{"formula": "Ba4O3", "space_group": "P-43m", "property": "band gap under pressure", "method": {"name": "r²SCAN+rVV10, from cells of slightly less and more volume with the shape and atoms relaxed, at 0 K", "program": "dft", "known_error": "In our tests of r²SCAN on nine mostly stiff crystals without moments, the gap's dE/d ln V was on average 1.0 eV from the measured one and its dE/dP 7 meV per GPa, though a soft crystal's error per GPa can be many times that."}, "caution": "Some of these results are doubtful; see the notes after them.", "structure": {"cell": {"a": 6.029}, "sites": [["Ba", "4e", 0.2673, 0.2673, 0.2673], ["O", "3c", 0, 0.5, 0.5]], "relaxed_in": "r²SCAN+rVV10", "starting_structure": "a calculated one from the Alexandria database"}, "values": {"gap_slope_with_pressure_meV_per_GPa": 21.9, "gap_slope_with_log_volume_eV": -0.78, "least_direct_gap_slope_with_log_volume_eV": -0.47, "hydrostatic_bulk_modulus_GPa": 35.5}, "ground_state": {"method": "r²SCAN+rVV10", "program": "dft", "energy_above_hull_meV_per_atom": 123, "band_gap_eV": 0.32, "magnetic_order": "none"}, "notes_on_the_results": {"notes": ["With 1% less and more volume (steps of 0.01 in ln V), and the shape and atoms relaxed, the pressure changes by +0.36 and −0.35 GPa, which is a bulk modulus of 35.5 GPa.", "The r²SCAN+rVV10 gap changes by +8 meV when squeezed and by −8 meV when stretched, so dE/d ln V is −0.78 eV and dE/dP is 21.9 meV per GPa.", "The least direct gap changes by +5 meV when squeezed and by −5 meV when stretched, so its dE/d ln V is −0.47 eV and its dE/dP is 13.2 meV per GPa.", "A slope of under 1 eV in the volume is within the method's error, so even its sign is unsure.", "The remaining notes are on the crystal's structure and ground state.", "Another structure of this formula, one from Alexandria in space group R-3m, lies 79 meV per atom below the crystal.", "In r²SCAN+rVV10, a gap as narrow as this crystal's is often half the real one, or less."]}, "run_times": {"this_property": ["r²SCAN+rVV10 relaxation in a fixed cell, 3 runs (7 atoms, 256 k-points): from 18 s (2 steps) to 22 s (3 steps) on 4 vCPUs (AMD EPYC), summing to 58 s.", "r²SCAN+rVV10 single point with band energies, 3 runs (7 atoms, 5×5×5 k-mesh, bands at 27 k-points): 13 to 14 s each on 4 vCPUs (AMD EPYC), summing to 41 s.", "Together these used 6.6 vCPU-minutes."]}}